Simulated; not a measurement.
{"formula": "Au2AlSn", "space_group": "R-3m", "property": "optical response and colour of a metal", "method": {"name": "r²SCAN", "program": "dft", "known_error": "In our tests on 21 metals, its reflectance near 633 nm missed the measured one by 4 percentage points in the median, but by 19 to 28 in copper, TiN and AuAl₂, and in an earlier test by 38 in VN."}, "notes": ["The spectrum is that of independent particles, without local fields or spin–orbit coupling. The free electrons' damping isn't calculated, but taken as 0.1 eV. The transitions between bands are smeared by 0.1 eV, and their lifetimes, which would smooth peaks and dips, are left out.", "A reflectance is a flat surface's at normal incidence, and the colour is that of its mirror reflection in daylight. They and ε are means over polarisations. The film is free-standing and has that mean ε, and the sunlight is AM1.5G. The sphere is far smaller than the wavelength, and a value for a range is a mean over photon energy.", "r²SCAN puts the filled d bands of Au too high, so any transitions from them begin too low, in a true metal by some tenths of an eV.", "The lowest plasmon is taken as the first energy at which ε₁ rises through zero with an ε₂ under 2, or under 5 if that zero is sharp. The strongest peak of energy loss can lie far higher. Over 8 eV ε₁ often grazes zero, so the plasmon can be many eV wide, and another zero could have counted. Its energy hasn't been tested against measurement."], "structure": {"cell": {"a": 3.334, "c": 24.423}, "sites": [["Au", "6c", 0, 0, 0.2601], ["Al", "3a", 0, 0, 0], ["Sn", "3b", 0, 0, 0.5]], "relaxed_in": "r²SCAN", "starting_structure": "a calculated one from the Alexandria database"}, "values": {"unscreened_plasma_energy_of_free_electrons_eV": 7.53, "polarisation_of_plasmon_and_onset": "none, as they are those of the mean ε", "lowest_plasmon_eV": 11.98, "interband_onset_eV": null, "reflectance_percent": {"450 nm": 68, "550 nm": 75, "633 nm": 76, "650 nm": 75}, "permittivity_at_633_nm": {"ε1": -25, "ε2": 28}, "interband_ε2": {"0.5 eV": 78, "0.75 eV": 56, "1 eV": 45, "1.25 eV": 37, "1.5 eV": 32, "2 eV": 25, "3 eV": 12, "5 eV": 4.7}, "plasmonic_quality_−ε1/ε2_at_633_nm": 0.89, "colour_CIELAB": {"L*": 89, "a*": -1, "b*": 5, "C*": 5}, "sunlight_absorbed_by_an_opaque_piece_percent": 23, "daylight_through_a_10_nm_film_percent": 17, "width_of_hyperbolic_range_eV": 0.0, "absorption_of_a_small_sphere_in_water_um2_per_um3": {"400 to 700 nm": 11, "700 to 1350 nm": 2.8}, "mean_interband_ε2_from_800_to_2500_nm": 47}, "ground_state": {"method": "r²SCAN", "program": "dft", "energy_above_hull_meV_per_atom": 106, "magnetic_order": "none"}, "notes_on_the_results": {"notes": ["With the transitions between bands, the lowest plasmon lies at 11.98 eV, where the mean ε₁ rises through zero and ε₂, with the free electrons' part, is 1.2.", "The mean ε₂ of the transitions between bands is already over 1 at 0.3 eV, the lowest energy that is looked at, so no onset is given. A clear window, in which it stays under 1 just above the plasmon, is looked for only where the plasmon lies under 5 eV.", "At 633 nm, depending on the polarisation, it reflects 79% across c and 70% along c, a contrast of 8 points by the unrounded values.", "The absorption of a small sphere of it in water has no strong, clear peak between 0.5 and 5 eV, but rises to 116 μm² per μm³ by 5 eV. The sphere's plasmon needs ε₁ near −3.5 and a small ε₂."]}, "run_times": {"this_property": ["r²SCAN single point with independent-particle optics (4 atoms, 784 k-points, 53 bands, k·p interpolation between the k-points): 44 s on 4 vCPUs (Intel Xeon)."]}}